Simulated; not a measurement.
{"formula": "BaAu2SnSeS3", "space_group": "P1", "property": "dielectric response", "method": {"name": "r²SCAN perturbation theory for the field, and r²SCAN+rVV10 finite displacements for the vibrations, at 0 K", "program": "dft", "known_error": "In our tests against measurements, in r²SCAN, electronic permittivities over 5, in transition metals' compounds, were typically 16% too high (12 crystals), and static ones under 20 in those compounds were 13% off (10, mostly measured at room temperature)."}, "notes": ["In our tests on crystals that have gaps under 1.5 eV and no Pb or Bi, the electronic permittivity was up to 40% off.", "The indices and the reflectance, at normal incidence, hold well below the gap and above the vibrations, and the polarisability is by Clausius and Mossotti's relation. A single permittivity is a mean over directions, and the single index and the reflectance follow from the mean electronic permittivity. The principal indices are listed lowest first, and the birefringence is their spread.", "Tensors have x along a and y in the plane of a and b, and a Born tensor is that of the atom at its site's listed position, with a row for each direction of the field. An element's sites are numbered in the structure's order.", "The listed frequencies are harmonic, at Γ and transverse, with each degenerate set given once. Stability away from Γ wasn't calculated.", "The static permittivity is for a cell that keeps its shape, so it leaves out any part from a piezoelectric strain.", "The values leave out spin–orbit coupling."], "caution": "Some of these results are doubtful; see the notes after them.", "structure": {"cell": {"a": 6.552, "b": 6.53, "c": 6.57, "alpha": 119.42, "beta": 102.71, "gamma": 105.9}, "sites": [["Ba", "1a", 0, 0, 0], ["Au", "1a", 0.3228, 0.504, 0.8239], ["Au", "1a", 0.6934, 0.4989, 0.1655], ["Sn", "1a", 0.5023, 0.0072, 0.497], ["Se", "1a", 0.5038, 0.6004, 0.4594], ["S", "1a", 0.1531, 0.0456, 0.5383], ["S", "1a", 0.496, 0.9617, 0.1053], ["S", "1a", 0.8568, 0.3851, 0.8709]], "relaxed_in": "r²SCAN+rVV10", "starting_structure": "a calculated one from the Open Quantum Materials Database"}, "values": {"static_permittivity": 12.0, "electronic_permittivity": 6.58, "ionic_permittivity": 5.46, "refractive_index": 2.56, "principal_refractive_indices": [2.398, 2.54, 2.744], "birefringence": 0.346, "reflectance_below_the_gap": 0.193, "electronic_polarisability_Å3_per_formula_unit": 33.1, "static_permittivity_tensor": [[12.1, 1.2, -1.8], [1.2, 12.7, 0.5], [-1.8, 0.5, 11.3]], "electronic_permittivity_tensor": [[6.47, 0, -0.74], [0, 6.44, 0.45], [-0.74, 0.45, 6.82]], "born_charges_e": [{"site": "Ba", "mean": 2.89, "tensor": [[2.98, 0.06, 0.45], [0.05, 2.99, -0.26], [0.44, -0.28, 2.7]]}, {"site": "Au1", "mean": 0.4, "tensor": [[0.22, 0.16, -0.12], [0.09, 0.57, 0.41], [-0.18, 0.3, 0.4]]}, {"site": "Au2", "mean": 0.35, "tensor": [[0.46, 0.19, -0.41], [0.26, 0.2, 0], [-0.36, 0.06, 0.39]]}, {"site": "Sn", "mean": 3.02, "tensor": [[2.81, -0.64, -0.28], [-0.69, 2.7, 0.28], [-0.3, 0.25, 3.54]]}, {"site": "Se", "mean": -1.48, "tensor": [[-1.25, 0.22, -0.16], [0.06, -1.69, -0.05], [0.01, -0.48, -1.52]]}, {"site": "S1", "mean": -1.74, "tensor": [[-2.1, -0.1, -0.04], [0.1, -1.4, 0.04], [0.47, 0.06, -1.72]]}, {"site": "S2", "mean": -1.73, "tensor": [[-1.69, -0.08, 0.41], [0.15, -1.61, 0], [0.22, 0.45, -1.89]]}, {"site": "S3", "mean": -1.7, "tensor": [[-1.44, 0.19, 0.15], [-0.03, -1.75, -0.43], [-0.3, -0.38, -1.9]]}], "infrared_active_frequencies_cm-1": [36, 39, 53, 62, 64, 70, 79, 97, 109, 116, 143, 159, 176, 207, 223, 298, 307, 312, 323, 333, 337], "permittivity_that_each_adds": [1.16, 1.49, 0.02, 0.29, 0.14, 0.1, 0.0, 0.07, 0.12, 0.32, 0.28, 0.2, 0.47, 0.03, 0.14, 0.03, 0.19, 0.18, 0.0, 0.15, 0.05], "other_optical_frequencies_cm-1": [], "highest_polar_longitudinal_frequency_cm-1": 348}, "ground_state": {"method": "r²SCAN+rVV10", "program": "dft", "energy_above_hull_meV_per_atom": 32, "magnetic_order": "none"}, "notes_on_the_results": {"notes": ["The least direct gap is only 1.23 eV in r²SCAN+rVV10, whose gaps are usually too narrow, so the electronic permittivity and the figures that grow with it may be too large. In our tests r²SCAN's ε∞ was 7% above measurement in GaAs, but 29% in Cu₂O, whose band edge has d states.", "Of the 5.46 that the ions add to the mean permittivity, 1.49 comes from the vibration at 39 cm⁻¹ (kinetic energy 57% Ba and 26% Au), 1.16 from that at 36 cm⁻¹ (65% Ba and 16% Au) and 0.47 from that at 176 cm⁻¹ (89% S). The polar vibrations' mean frequency, weighted by what each adds and taken over inverse squares, is 51 cm⁻¹.", "The lowest optical vibration's kinetic energy is 65% Ba and 16% Au, and the highest one's 82% S and 15% Sn.", "The remaining notes are on the crystal's structure and ground state.", "At its size, the gap in r²SCAN+rVV10 is typically 20 to 40% too narrow, by our tests, and can be under half the real one."]}, "run_times": {"this_property": ["r²SCAN+rVV10 finite-difference Γ-point phonons with their ground state (8 atoms, 5×5×5 k-mesh): 3.0 min on 16 vCPUs (AMD EPYC).", "r²SCAN DFPT permittivity and Born charges with their ground state (8 atoms, 5×5×5 k-mesh, further k-points of its own for the field's response): 49 s on 16 vCPUs (AMD EPYC).", "Together these used 61 vCPU-minutes."]}}